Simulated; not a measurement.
{"material": "amorphous Si₄₅La₂₈Al₂₇ oxide", "family": "silicate glasses and oxynitrides", "design": {"base": "Si", "second": "La", "second_percent": 28, "third": "Al", "third_percent": 27, "fourth": null, "fourth_percent": 0, "nitrogen": 0}, "nominal_atomic_percent": {"Al": 9.91, "La": 10.28, "O": 63.3, "Si": 16.51}, "method": "The learned potential PET-MAD-S 1.6 cooled 6 melts of about 99 atoms (starting temperature 3600 to 4200 K) at 79 to 93 K/ps, with its pressure corrected to DFT's, to 45% of their starting temperature, and then to 300 K in a few ps. r²SCAN+rVV10 then relaxed each glass's atoms and volume at 0 K. Springs kept the hot anions from pairing. So fast a quench leaves more disorder than a real glass has, and the composition may really crystallise or unmix. VASP then calculated the cells in r²SCAN+rVV10 at one k-point, without spin. A cell counts as relaxed if no force is over 0.15 eV/Å. A learned potential proposes how the ions follow a strain or a field, and directions in which it slides are pinned. That can leave one cell's modulus a fifth too high. The moduli are Voigt's averages, an upper bound. Neighbours are counted within 1.32 times the cation's usual distance to its three nearest anions, and their means are over the cations. The mean bond length averages each kind of bond's median. The formation energy is from the elements' crystals and molecules, whose runs had their own cutoff and k-meshes, with no correction. ε∞ and the Born charges are plain r²SCAN's. The spectrum is VASP's r²SCAN+U, with a U of 3 eV on La's 4f shell, in Dudarev's form. It is of independent electrons on a 2×2×2 mesh, with the empty bands raised by HSE06's shift from r²SCAN+U's levels. Tauc's line is fitted where α is 30,000 to 200,000 per cm, and no gap is given where it ends well below the cells' lowest transitions. The index is at 633 nm, from ε∞ in a finite field, with that spectrum's dispersion.", "check_against_measurements": {"summary": "Against measurements on dense films and bulk glasses of oxides and oxynitrides, this method's mean error, and its root-mean-square error in a change, were: density 1% low and 5% (45 cases); Young's modulus 18% low and 21% (29 cases); index 1% high and 3% (34 cases); dielectric constant κ 3% low and 37% (76 cases); Tauc gap 13% low and 23% (31 cases, and 1 with no value). Over amorphous materials of all sorts, they were 1% high and 2% for 50 bond lengths, and 1% high and 13% for 53 coordination numbers. No formation energy or thermal conductivity was compared. Those cases had no U on La, so the Tauc gap and the index with it haven't been compared with measurements.", "properties": {"density": {"bar": "met", "least_change_taken_as_resolved": "12%"}, "Young's modulus": {"bar": "missed, with an error in a change of 21% (23% among films), against a bar of 11% and 64% for predicting no change", "least_change_taken_as_resolved": "26%"}, "refractive index": {"bar": "missed, with an error in a change of 4.1% among films, against a bar of 3.5% and 19% for predicting no change", "least_change_taken_as_resolved": "7%"}, "dielectric constant κ": {"bar": "missed, with an error in a change of 37% (45% among films), against a bar of 15% and 90% for predicting no change", "least_change_taken_as_resolved": "45%"}, "Tauc gap": {"bar": "missed, with an error in a change of 23%, against a bar of 9% and 39% for predicting no change", "least_change_taken_as_resolved": "26%"}, "mean bond length": {"bar": "missed, with an error in a change of 2.7% among films, against a bar of 2% and 22% for predicting no change", "least_change_taken_as_resolved": "4%"}, "mean coordination number": {"bar": "missed, with an error in a change of 13% (15% among films), against a bar of 10% and 69% for predicting no change", "least_change_taken_as_resolved": "17%"}}}, "density_g_per_cm3": {"mean": 3.871, "standard_error": 0.028, "cells": 6}, "youngs_modulus_gpa": {"mean": 84.841, "standard_error": 2.787, "cells": 6}, "refractive_index": {"mean": 1.718, "standard_error": 0.005, "cells": 4}, "static_dielectric_constant": {"mean": 10.853, "standard_error": 0.092, "cells": 4}, "tauc_gap_ev": {"mean": 6.312, "standard_error": 0.058, "cells": 4}, "mean_coordination": {"mean": 5.018, "standard_error": 0.042, "cells": 6}, "mean_bond_length_angstrom": {"mean": 2.041, "standard_error": 0.01, "cells": 6}, "formation_energy_ev_per_atom": {"mean": -3.288, "standard_error": 0.008, "cells": 6}, "reuss_lower_bound_on_youngs_modulus_gpa": 78.77, "neighbours": {"Al": {"O": {"number": 4.254, "median_distance_angstrom": 1.774}}, "La": {"O": {"number": 7.393, "median_distance_angstrom": 2.548}}, "O": {"Al": {"number": 0.668, "median_distance_angstrom": 1.774}, "La": {"number": 1.199, "median_distance_angstrom": 2.548}, "Si": {"number": 1.043, "median_distance_angstrom": 1.627}}, "Si": {"O": {"number": 4.0, "median_distance_angstrom": 1.627}}}, "spectrum": {"note": "Near and below the gap it includes the defect states that so fast a quench leaves.", "photon_energy_ev": [5.3, 5.8, 6.3, 6.8, 7.3, 7.8, 8.3, 8.8, 9.3], "epsilon_2": [0.0, 0.005, 0.038, 0.165, 0.497, 1.11, 1.889, 2.412, 2.777]}, "notes_on_the_results": {"remarks": ["HSE06's highest filled and lowest empty levels at Γ, which may be a defect's, lie 5.47, 5.74, 5.91, 5.50 eV apart in the cells. It puts the six levels on each side of the gap 1.17 eV further apart, on average, than r²SCAN+U does.", "Tauc's line is fitted to the cells' mean r²SCAN+U spectrum of independent electrons, raised by that much, where α is 30,000 to 200,000 cm⁻¹. α first reaches 10,000 cm⁻¹ at 6.45 eV and 100,000 cm⁻¹ at 7.40 eV.", "The cells' own indices are 1.714, 1.721, 1.709, 1.730, and those cells' mean density is 3.896 g/cm³."]}, "run_times": ["melt and quench on the learned potential PET-MAD-S 1.6 (with VASP's single points, to correct its pressure), 6 runs (98 to 101 atoms): 6,202 to 7,200 s each on 4 vCPUs (AMD EPYC).", "r²SCAN+rVV10 relaxation in VASP, 6 runs (98 to 101 atoms): 525 to 1,552 s each on 16 vCPUs (AMD EPYC, Intel Xeon).", "r²SCAN response to a field in VASP, 4 runs (98 to 101 atoms): 1,624 to 2,816 s each on 16 vCPUs (AMD EPYC).", "r²SCAN+rVV10 force constants in VASP, 4 runs (98 to 101 atoms): 657 to 1,171 s each on 16 vCPUs (AMD EPYC, Intel Xeon).", "r²SCAN+rVV10 elastic constants in VASP, 6 runs (98 to 101 atoms): 1,009 to 3,169 s each on 16 vCPUs (AMD EPYC).", "HSE06 levels in VASP, 4 runs (98 to 101 atoms): 233 to 330 s each on 16 vCPUs (AMD EPYC).", "r²SCAN+U levels in VASP, 4 runs (98 to 101 atoms): 147 to 270 s each on 4 vCPUs (AMD EPYC).", "r²SCAN+U optical spectrum in VASP, 4 runs (98 to 101 atoms): 547 to 893 s each on 16 vCPUs (AMD EPYC, Intel Xeon)."]}